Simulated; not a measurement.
{"formula": "Ta4Nb3Pd", "space_group": "P4/mmm", "property": "orbital make-up of the electronic states", "method": {"name": "r²SCAN, with Löwdin's projections of the states", "program": "our DFT code", "known_error": "In our tests on 61 crystals, our DFT code and VASP agreed within 0.05 eV on a centre and 1 point on a share nine times in ten, but another choice of orbitals often changes a share by 10 to 60% of itself, and typically moves a centre by 0.1 eV, or by 0.3 for an early metal's d and 0.7 for a metal's p."}, "notes": ["Our DFT code projects the states on free atoms' orbitals, made orthogonal by Löwdin's method, and our own script averages over energy, so counts and shares are approximate.", "A shell's centre is the mean energy of the middle 80% of its filled states, over all its element's atoms, and its marks are the means around their 10% and 90% points. Its count includes its share of the bonds, so a formally empty shell has one too.", "Energies are from the Fermi level, and states are counted down to −12 eV, or −17 for Ta 5d and Nb 4d. A shell may have gaps between its marks, so its centre is a mean and needn't be a level. Weight in a distant band can pull a mark far out, and the centre too.", "Densities of states are of both spins, and are converged to about 5%, except beside narrow peaks and in dips. Those at the Fermi level are averaged over about 0.1 eV, so beside a steep edge they take in its tail.", "The rest of the states lies in shells that aren't named, such as most elements' outer s, or in no orbital, as between the atoms. Most metals' empty p shells aren't projected on, so their neighbours' counts and shares take in part of that weight.", "These states are calculated without spin–orbit coupling, which would split Ta 5d."], "structure": {"cell": {"a": 3.301, "c": 12.944}, "sites": [["Ta", "2g", 0, 0, 0.1296], ["Ta", "2g", 0, 0, 0.3764], ["Nb", "1c", 0.5, 0.5, 0], ["Nb", "2h", 0.5, 0.5, 0.2552], ["Pd", "1d", 0.5, 0.5, 0.5]], "relaxed_in": "r²SCAN", "starting_structure": "a calculated one from the Alexandria database"}, "values": {"filled_shells": {"Ta 5d": {"electrons_per_atom": 3.9, "centre_eV": -1.91, "lower_mark_eV": -4.2, "upper_mark_eV": -0.4}, "Nb 4d": {"electrons_per_atom": 4.3, "centre_eV": -1.81, "lower_mark_eV": -3.8, "upper_mark_eV": -0.4}, "Pd 4d": {"electrons_per_atom": 9.1, "centre_eV": -4.12, "lower_mark_eV": -5.2, "upper_mark_eV": -2.0}}, "states_at_the_fermi_level_per_eV_per_atom": 0.94, "mean_states_per_eV_per_atom_in_ranges_from_the_fermi_level": {"−1.5 to 0 eV": 1.22, "−0.3 to 0 eV": 1.08, "0 to 0.3 eV": 0.91, "0 to 1.5 eV": 0.73}, "shares_at_the_fermi_level_percent": {"Ta 5d": 46, "Nb 4d": 35, "Pd 4d": 4, "the rest": 15}, "states_at_the_fermi_level_per_eV_per_atom_of_its_element": {"Ta 5d": 0.87, "Nb 4d": 0.88, "Pd 4d": 0.29}}, "ground_state": {"method": "r²SCAN", "program": "our DFT code", "energy_above_hull_meV_per_atom": 50, "magnetic_order": "none"}, "notes_on_the_results": {"notes": ["Within 1.5 eV of the Fermi level the density of states, per eV and atom and averaged over about 0.1 eV, is highest (1.55) at −1.45 eV. It stays above half of that from −2.23 to +0.72 eV, which reaches beyond those 1.5 eV. Within 1.5 eV of the Fermi level it is lowest (0.41) at +1.45 eV."]}, "run_times": {"this_property": ["Our DFT code, r²SCAN single point with density of states (8 atoms, 363 k-points, 2,000-point k-mesh for the density of states): 15 s on 16 vCPUs (AMD EPYC)."]}}